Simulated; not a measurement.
{"defect": "interstitial N", "place": "1.5 Å from the electrode's outer plane at interface 1", "stack": "orthorhombic Hf₀.₅Zr₀.₅O₂ between W(001) electrodes", "series": ["Interstitial N, in a stack of orthorhombic Hf₀.₅Zr₀.₅O₂ between W(001) electrodes, by its depth", "Interstitials at interface 1, in a stack of orthorhombic Hf₀.₅Zr₀.₅O₂ between W(001) electrodes, by the element", "Interstitial N at the interface, for orthorhombic Hf₀.₅Zr₀.₅O₂ between electrodes, by the electrode"], "model": "The clean cell has 258 atoms and an area of 133 Å², with sides of 11.4 and 11.7 Å. It repeats the electrode and the oxide with no vacuum, so it's a shorted capacitor with two interfaces, whose outer planes of metal are 18.3 Å apart. The electrode is 6 atomic planes of bcc W(001). It's strained by +3.0% and −1.2% in the plane, to fit the oxide, which has r²SCAN's lattice. The oxide has its exact formula, with no further oxygen for the electrode. Its interior is polarised across the layers, from interface 2 towards interface 1, and its planes of Hf and Zr alternate. From interface 1 to 2, its planes of 10 cations have 10, 20, 20, 20, 20, 18 and 12 O atoms before, between and after them. At interface 2 the electrode has drawn O outwards, so that the oxide's outer layers there are rebuilt and have O vacancies of their own. The learned potential PET-MAD annealed its faces from 2200 K, with springs that kept the electrode whole and the layers from mixing. r²SCAN took the lowest of 3 such stacks, tried 14 local disturbances on it (none of the last round lowered it by over 0.06 eV), and relaxed its atoms and period. It is one model, and a real interface has many structures.", "method": "Plane-wave PAW DFT, with waves that fade out about a cutoff of 510 eV and end at 561, a shifted 2×2×1 k-mesh and 0.2 eV of Gaussian smearing, extrapolated to none. The meta-GGA r²SCAN relaxed all the atoms. The screened hybrid HSE06, the meta-GGA LAK and the GGA PBEsol are single points on its structures. Each functional's last run had a search for lower electronic states, and a free spin unless a note says otherwise. A hybrid gives the oxide the widest gap of these, and is the least suited to the metal. The learned potential PET-MAD tried it in 14 voids of this region, and relaxed 30 more starts around the best. r²SCAN relaxed 5 of the resulting forms. Before r²SCAN's lowest form was chosen, another learned potential relaxed 64 distortions of the best so far, and r²SCAN relaxed 3 of the new forms that it gave. The lattice is the clean stack's. Every formation energy includes r²SCAN's step to a 4×4×1 mesh, which is +0.00 eV. The oxide's band edges are its bulk's in the same functional, lined up by the potential at its inner atoms. The cell is neutral, so any charge on the defect comes from the electrodes, whose Fermi level sets it. Every value is for this cell's 7.5 × 10¹³ defects per cm², with no correction to a lone defect. Inside the oxide that density favours smaller charges, lowers a positive defect's levels and raises a negative one's. No value has vibrations or temperature.", "known_errors": "Against 10 measured barriers for electrons, in stacks with stoichiometric interfaces, HSE06 was 1.34 eV off on average (42% of their size), mostly too low. That failed our check, as it did no better between like cases than predicting no change. Against 8 measured barriers for electrons, in stacks with oxidised interfaces, HSE06 was 0.80 eV off on average (25% of their size), mostly too low. That failed our check, as it did no better between like cases than predicting no change. A defect's shift of the barrier had the measured sign in 9 of 9 cases in HSE06, as a median over sites, though 7 of those medians were under 0.1 eV. No formation energy or size of a shift was checked. Where this model's barriers differ from a real gate's, a defect inside the oxide can take another charge there, and its energy differs by about its charge times that. In r²SCAN, doubling the cell's area (at one k-point) lowered the formation energies of charged defects inside the oxide by 0.07 to 0.21 eV in HfO₂ (four cases, averaging 3.5% of their mean size) and by 0.4 to 0.5 eV in SiO₂ (three, 23%). It moved two in amorphous Al₂O₃ by −0.1 and +0.7 eV, the second of which had rebuilt the small cell's glass, and two at an interface by up to 0.06 eV. A harder search, from other random starts, agreed within 0.02 eV in 22 of 23 sampled cases, and lowered one O vacancy in a glass by 1.4 eV (23%). Both used only PET-MAD. Further starts from another learned potential lowered 5 of 50 cases by over 0.1 eV, by a median of 0.4 eV (19%) and up to 4.8, and the method says whether this case had those. No search annealed, so a lower form can still be missed, above all in a glass.", "notes": ["The barrier's shift is this form's, and not the defect's in general. In r²SCAN another form is 0.03 eV higher, and at this cell's density shifts it by +0.02 eV instead of −0.09.", "In PBEsol the oxide's inner atoms hold a little charge at the Fermi level, in the tails of the electrode's states or in states of their own."], "conventions": "A formation energy exchanges atoms with N₂ molecules. Edges and peaks count from the Fermi level, and the near atoms' places from the defect, with z rising through the oxide from interface 1 to 2. The barrier runs from the Fermi level to the oxide's conduction edge. The bands' shift fades towards a far electrode because the two are shorted. The barrier's shift follows that of the bands back to the nearer interface, and a positive one raises the electrode's effective work function. A peak is one in the density of Kohn–Sham states on the oxide's atoms near the defect, between −5 and +2.8 eV, and isn't a charge transition level. An orbital of both spins that lay wholly on those atoms would count as two states.", "formation_energy_eV": {"HSE06": -2.29, "LAK": -2.36, "r²SCAN": -2.62, "PBEsol": -2.57}, "electron_barrier_of_the_clean_interface_eV": {"HSE06": 1.09, "LAK": 0.78, "r²SCAN": 0.76, "PBEsol": 0.59}, "shift_of_that_barrier_eV": {"HSE06": -0.11, "LAK": -0.1, "r²SCAN": -0.09, "PBEsol": -0.08}, "agreement_of_the_functionals": {"formation_energy": "the same sign in all, with a spread of 0.33 eV, or 13% of its mean size", "shift_of_the_barrier": "the same sign in all, with a spread of 0.03 eV, or 32% of its mean size"}, "relaxed_structure": {"r²SCAN": {"bonds_angstrom": {"N259": {"W71": 1.95, "Hf95": 2.15, "Hf94": 2.2, "W72": 2.34}}, "new_bonds_between_host_atoms_angstrom": {"W68–W72": 3.2, "Hf94–O105": 2.35, "Hf95–O113": 2.28}, "broken_bonds_angstrom": {"W67–W71": 3.66, "W71–Hf94": 3.91, "O87–Hf95": 3.01}, "largest_move_of_a_host_atom_angstrom": {"within 5 Å": 0.65, "beyond": 0.12}, "near_atoms_angstrom": {"N259": [0.0, 0.0, 0.0], "W71": [0.57, -1.09, -1.52], "Hf95": [1.38, -1.1, 1.22], "Hf94": [0.26, 2.02, 0.83], "W72": [-1.72, 0.72, -1.41], "O113": [0.96, 0.72, 2.53], "O83": [-2.75, -0.57, 0.02], "O114": [-0.21, -1.63, 2.35], "O100": [-1.39, 1.68, 2.12], "O84": [2.32, 2.12, 0.5], "Hf92": [-2.01, -2.26, 1.14], "W56": [0.37, 1.24, -3.06], "Hf91": [-3.11, 1.24, 1.12], "O103": [-2.55, -0.58, 2.46], "W67": [2.8, 1.83, -1.45], "Zr124": [-0.89, 0.09, 3.53], "W60": [-1.53, -1.5, -3.05]}}}, "other_minima_without_the_electronic_search": {"r²SCAN": [{"eV_higher": 0.18, "bonded_to": "two Hf and two W"}, {"eV_higher": 0.3, "bonded_to": "five W and one Hf"}, {"eV_higher": 0.35, "bonded_to": "two Hf and two W"}, {"eV_higher": 0.41, "bonded_to": "two Hf and two W"}, {"eV_higher": 0.93, "bonded_to": "five W and one Hf"}]}, "electrons": {"HSE06": {"oxide_edges_nearest_the_defect_in_the_clean_stack_eV": {"valence": -4.48, "conduction": 1.09}, "those_edges_as_the_layer_of_defects_shifts_them_eV": {"valence": -4.53, "conduction": 1.04}, "peaks_that_it_adds_in_that_gap": [{"eV": -4.3, "state": "filled", "states_on_the_near_atoms": 0.7, "mostly_on": ["N259", "O83"]}], "bader_electrons_gained_by_the_electrode": -1.27, "bader_charges": {"N259": -1.67, "W71": 0.24, "Hf95": 2.32, "Hf94": 2.42, "W72": 0.3}, "their_changes_from_the_clean_stack": {"W71": 0.92, "Hf95": 0.25, "Hf94": 0.18, "W72": 0.26}, "spin_on_the_near_atoms_muB": 0.0, "shift_of_the_oxide's_bands_eV_by_distance_from_that_interface": {"4 Å": -0.06, "7 Å": -0.06, "9 Å": -0.05, "12 Å": -0.03, "14 Å": -0.01}}, "LAK": {"oxide_edges_nearest_the_defect_in_the_clean_stack_eV": {"valence": -3.8, "conduction": 0.78}, "those_edges_as_the_layer_of_defects_shifts_them_eV": {"valence": -3.84, "conduction": 0.74}, "peaks_that_it_adds_in_that_gap": "none found", "bader_electrons_gained_by_the_electrode": -1.34, "bader_charges": {"N259": -1.7, "W71": 0.25, "Hf95": 2.32, "Hf94": 2.44, "W72": 0.3}, "their_changes_from_the_clean_stack": {"W71": 0.98, "Hf95": 0.24, "Hf94": 0.17, "W72": 0.28}, "spin_on_the_near_atoms_muB": 0.03, "shift_of_the_oxide's_bands_eV_by_distance_from_that_interface": {"4 Å": -0.07, "7 Å": -0.06, "9 Å": -0.05, "12 Å": -0.03, "14 Å": -0.01}}, "r²SCAN": {"oxide_edges_nearest_the_defect_in_the_clean_stack_eV": {"valence": -3.69, "conduction": 0.76}, "those_edges_as_the_layer_of_defects_shifts_them_eV": {"valence": -3.74, "conduction": 0.72}, "peaks_that_it_adds_in_that_gap": "none found", "bader_electrons_gained_by_the_electrode": -1.25, "bader_charges": {"N259": -1.64, "W71": 0.24, "Hf95": 2.27, "Hf94": 2.38, "W72": 0.3}, "their_changes_from_the_clean_stack": {"W71": 0.9, "Hf95": 0.25, "Hf94": 0.19, "W72": 0.26}, "spin_on_the_near_atoms_muB": 0.0, "shift_of_the_oxide's_bands_eV_by_distance_from_that_interface": {"4 Å": -0.06, "7 Å": -0.05, "9 Å": -0.05, "12 Å": -0.03, "14 Å": -0.01}}, "PBEsol": {"oxide_edges_nearest_the_defect_in_the_clean_stack_eV": {"valence": -3.28, "conduction": 0.59}, "those_edges_as_the_layer_of_defects_shifts_them_eV": {"valence": -3.33, "conduction": 0.55}, "peaks_that_it_adds_in_that_gap": "none found", "bader_electrons_gained_by_the_electrode": -1.12, "bader_charges": {"N259": -1.55, "W71": 0.23, "Hf95": 2.18, "Hf94": 2.26, "W72": 0.3}, "their_changes_from_the_clean_stack": {"W71": 0.81, "Hf95": 0.26, "Hf94": 0.19, "W72": 0.23}, "spin_on_the_near_atoms_muB": 0.0, "shift_of_the_oxide's_bands_eV_by_distance_from_that_interface": {"4 Å": -0.05, "7 Å": -0.05, "9 Å": -0.05, "12 Å": -0.03, "14 Å": -0.02}}}, "run_times": ["survey of an interstitial's places with the learned potential PET-MAD (259 atoms): 187 s on 16 vCPUs (AMD EPYC).", "search of the defect's forms with the learned potential PET-MAD (259 atoms): 417 s on 16 vCPUs (AMD EPYC).", "relaxation with r²SCAN, 9 runs (258 to 259 atoms): 137 to 2,156 s each on 16 vCPUs (AMD EPYC, AMD EPYC 9755).", "single point with r²SCAN, 4 runs (258 to 259 atoms): 420 to 2,557 s each on 32 vCPUs (AMD EPYC, AMD EPYC 9755).", "relaxations with a learned potential, and not DFT (259 atoms): 14 s on one shared H100.", "single point with HSE06, 2 runs (258 to 259 atoms): 244 to 296 s each on one H100.", "single point with LAK, 2 runs (258 to 259 atoms): 1,555 to 2,866 s each on 32 vCPUs (AMD EPYC).", "single point with PBEsol, 2 runs (258 to 259 atoms): 696 to 1,708 s each on 32 vCPUs (AMD EPYC, AMD EPYC 9755)."]}